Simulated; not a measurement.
{"formula": "C38H34N6", "space_group": "P-1", "property": "Bader charges", "method": {"name": "r²SCAN+rVV10, with Bader's analysis of the density", "program": "our DFT code", "known_error": "In our tests on over 100 crystals, our DFT code's and VASP's mean charges of an element differed by 0.01 e in the median, and by about 0.3 e at most, in perchlorates, where our DFT code's match a calculation with all the electrons."}, "notes": ["Sites are numbered by element in the order of the structure's list, and are given only where an element's atoms differ by 0.05 e or more.", "A Bader charge is not an oxidation state: in a salt it's usually smaller, and in an alloy it also counts how the atoms share the space.", "Our own script averages the atoms' charges, and gives any maximum of the density on a bond between two like atoms of a non-metal or metalloid to those atoms."], "caution": "The crystal's structure or ground state is in some doubt; see the notes after the results.", "structure": {"cell": {"a": 9.136, "b": 9.414, "c": 10.246, "alpha": 79.92, "beta": 65.81, "gamma": 62.85}, "sites": [["C", "2i", 0.0033, 0.0665, 0.0149], ["C", "2i", 0.0193, 0.8615, 0.6235], ["C", "2i", 0.0462, 0.0855, 0.2368], ["C", "2i", 0.0674, 0.8769, 0.835], ["C", "2i", 0.0719, 0.1683, 0.9111], ["C", "2i", 0.0973, 0.294, 0.941], ["C", "2i", 0.1567, 0.3674, 0.8124], ["C", "2i", 0.1688, 0.2867, 0.7038], ["C", "2i", 0.2006, 0.7711, 0.5509], ["C", "2i", 0.2272, 0.3151, 0.5543], ["C", "2i", 0.2484, 0.7815, 0.765], ["C", "2i", 0.248, 0.4191, 0.27], ["C", "2i", 0.2724, 0.7239, 0.397], ["C", "2i", 0.3063, 0.2615, 0.317], ["C", "2i", 0.3052, 0.4555, 0.1259], ["C", "2i", 0.3134, 0.7311, 0.6244], ["C", "2i", 0.42, 0.136, 0.2141], ["C", "2i", 0.4228, 0.3318, 0.0255], ["C", "2i", 0.4782, 0.1742, 0.0691], ["H", "2i", 0.072, 0.109, 0.4296], ["H", "2i", 0.075, 0.326, 0.0457], ["H", "2i", 0.1186, 0.088, 0.71], ["H", "2i", 0.1874, 0.014, 0.1836], ["H", "2i", 0.1524, 0.5135, 0.349], ["H", "2i", 0.1888, 0.4678, 0.7968], ["H", "2i", 0.1677, 0.7335, 0.3657], ["H", "2i", 0.2476, 0.4243, 0.524], ["H", "2i", 0.2571, 0.5785, 0.092], ["H", "2i", 0.3297, 0.8031, 0.3281], ["H", "2i", 0.3382, 0.7489, 0.8202], ["H", "2i", 0.3772, 0.6021, 0.3744], ["H", "2i", 0.4179, 0.1027, 0.8101], ["H", "2i", 0.4548, 0.6595, 0.5705], ["H", "2i", 0.4305, 0.9222, 1.0089], ["H", "2i", 0.4563, 0.9638, 0.3615], ["H", "2i", 0.4702, 0.3582, 0.9125], ["N", "2i", 0.1172, 0.1674, 0.7656], ["N", "2i", 0.2569, 0.2194, 0.4607], ["N", "2i", 0.4696, 0.9799, 0.2579]], "relaxed_in": "r²SCAN+rVV10", "starting_structure": "a measured one from the Crystallography Open Database"}, "values": {"mean_charges_e": {"C": 0.1, "H": 0.12, "N": -1.29}, "charges_of_unlike_sites_e": {"C1": 0.02, "C2": -0.05, "C3": -0.06, "C4": -0.04, "C5": 0.41, "C6": -0.05, "C7": -0.05, "C8": 0.4, "C9": -0.02, "C10": 0.7, "C11": -0.05, "C12": -0.05, "C13": -0.03, "C14": 0.42, "C15": -0.03, "C16": -0.06, "C17": 0.45, "C18": -0.04, "C19": -0.04, "H1": 0.08, "H2": 0.09, "H3": 0.48, "H4": 0.05, "H5": 0.04, "H6": 0.08, "H7": 0.02, "H8": 0.05, "H9": 0.05, "H10": 0.06, "H11": 0.07, "H12": 0.01, "H13": 0.43, "H14": 0.03, "H15": 0.03, "H16": 0.43, "H17": 0.04, "N1": -1.32, "N2": -1.31, "N3": -1.24}, "mean_basin_volumes_Å3": {"C": 10.6, "H": 6.2, "N": 15.3}}, "ground_state": {"method": "r²SCAN+rVV10", "program": "our DFT code", "energy_above_hull_meV_per_atom": 170, "magnetic_order": "none"}, "notes_on_the_results": {"notes": ["The remaining notes are on the crystal's structure and ground state.", "In our tests on crystals of molecules, so narrow a gap in r²SCAN+rVV10 was typically 25 to 40% narrower than HSE06's, which may itself be too narrow."]}, "run_times": {"this_property": ["Our DFT code, r²SCAN+rVV10 single point with Bader charges (78 atoms, 4×4×4 k-mesh): 53 s on 16 vCPUs (Intel Xeon)."]}}